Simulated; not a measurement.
{"material": "Pb(111) on B-ended VB₂(0001) (aluminium diboride structure)", "family": "metal films on borides", "design": {"metal": "Pb(111)", "substrate": "VB2(0001):B"}, "interface": "Pb(111) on B-ended VB₂(0001) (aluminium diboride structure)", "metal_structure": "fcc", "model": "A clean film on a clean face, at 0 K. It is strained to a common cell with at least six of its atoms to a layer, and never to a smaller one or a multiple of that, even where the two lattices match, so it usually meets the face at many different sites. The work of adhesion is the work to part them, or twice the metal's surface energy if that is less. The contact angle follows from it by the Young–Dupré equation.", "method": "r²SCAN+rVV10 with PAW at 450 eV, in the DFT code. The learned potential PET-MAD searched for the face's reconstruction and the film's placing, and DFT relaxed the lowest that it found, with the ceramic's lower half held and the film's outer layers rigid. There is no dipole correction. Each material's crystal and surface energy, and an insulator's band edges, were calculated once beforehand, and aren't among this design's timed runs.", "check_against_measurements": {"summary": "The work of adhesion was compared with published wetting, mostly read at second hand (Samsonov 1973, Passerone 2006 and 2007, and others). Nearly all is of liquid drops, whose works were divided by 0.78, the median ratio of the liquids' measured tensions to the calculated surface energies. On 18 pairs, changes were 1.21 J/m² off, against 1.36 for predicting none. All 18 were calculated to wet fully, though 13 were measured at over 90°, perhaps on oxidised faces. Each value is then twice the metal's surface energy, whatever the substrate. With one disputed pair, Cu on TiB₂, the method is no better than predicting no change. The height is unchecked. Those pairs are all on TiB₂, ZrB₂ and HfB₂, so the other borides are unchecked, as are films of Sb, Bi and compounds.", "properties": {"work of adhesion": {"bar": "missed, with an error in a change of 1.21 J/m² where at most 0.45 was allowed, and 55% of signs right where 80% were needed", "least_change_taken_as_resolved": "1.3 J/m²"}}}, "known_limit": "The work to part is the strained film's, while the metal's surface energy is the unstrained one. The contact angle, the cap on the work of adhesion and any interface energy therefore mix the two, and may be biased where the strain changes the film's area by over 5%, as it does in this cell. The size of that bias wasn't calculated.", "work_of_adhesion_J_per_m2": 0.93, "work_to_part_J_per_m2": 1.64, "work_to_part_before_sides_relax_J_per_m2": 1.82, "work_to_part_by_PET_MAD_J_per_m2": 1.13, "given_back_as_sides_relax_J_per_m2": {"film": 0.17, "ceramic": 0.01}, "contact_angle_degrees": 0, "metal_surface_energy_J_per_m2": 0.47, "ceramic_surface_energy_mean_of_both_faces_J_per_m2": 3.79, "first_layer_above_highest_ceramic_atom_angstrom": 2.55, "first_layer_to_nearest_ceramic_atom": {"Pb–B": {"least_angstrom": 2.66, "mean_angstrom": 2.69, "film_atoms": 7, "film_atoms_near_the_least": 7, "near_means_within_angstrom": 0.35}, "Pb–V": {"least_angstrom": 3.78, "mean_angstrom": 4.24, "film_atoms": 7, "film_atoms_near_the_least": 1, "near_means_within_angstrom": 0.35}}, "in_the_top_angstrom_of_a_cell_of_the_bare_face": "2 B", "area_angstrom2": 69.4, "film_principal_strains": [-0.0343, -0.0343], "angle_as_laid_between_film_shortest_in_plane_bond_and_face_shortest_repeat_degrees": 19.1, "k_mesh": [3, 3, 1], "structure_relaxed_by_PET_MAD": {"cell_angstrom": [[8.95, 0.0, 0.0], [4.475, 7.751, 0.0], [0.0, 0.0, 29.99]], "elements": ["B", "B", "B", "B", "B", "B", "B", "B", "B", "B", "B", "B", "B", "B", "B", "B", "B", "B", "V", "V", "V", "V", "V", "V", "V", "V", "V", "B", "B", "B", "B", "B", "B", "B", "B", "B", "B", "B", "B", "B", "B", "B", "B", "B", "B", "V", "V", "V", "V", "V", "V", "V", "V", "V", "B", "B", "B", "B", "B", "B", "B", "B", "B", "B", "B", "B", "B", "B", "B", "B", "B", "B", "V", "V", "V", "V", "V", "V", "V", "V", "V", "Pb", "Pb", "Pb", "Pb", "Pb", "Pb", "Pb", "Pb", "Pb", "Pb", "Pb", "Pb", "Pb", "Pb", "Pb", "Pb", "Pb", "Pb", "Pb", "Pb", "Pb", "Pb", "Pb", "Pb", "Pb", "Pb", "Pb", "Pb"], "positions_angstrom": [[4.474, 6.032, 12.902], [1.498, 0.865, 12.901], [2.987, 3.446, 12.904], [7.454, 6.033, 12.906], [4.476, 0.855, 12.898], [5.966, 3.447, 12.917], [10.443, 6.026, 12.903], [7.459, 0.86, 12.916], [8.954, 3.446, 12.915], [5.968, 6.897, 12.905], [2.99, 1.72, 12.896], [4.478, 4.305, 12.913], [8.946, 6.888, 12.902], [5.971, 1.722, 12.904], [7.456, 4.306, 12.902], [11.936, 6.893, 12.916], [8.953, 1.727, 12.904], [10.441, 4.306, 12.918], [4.484, 7.748, 11.363], [1.491, 2.576, 11.362], [2.984, 5.168, 11.376], [7.459, 7.754, 11.315], [4.468, 2.581, 11.363], [5.974, 5.173, 11.366], [10.436, 7.756, 11.366], [7.46, 2.584, 11.376], [8.95, 5.176, 11.367], [4.473, 6.029, 9.866], [1.49, 0.864, 9.861], [2.983, 3.448, 9.866], [7.458, 6.027, 9.861], [4.478, 0.862, 9.861], [5.966, 3.446, 9.87], [10.443, 6.028, 9.866], [7.459, 0.862, 9.869], [8.95, 3.446, 9.869], [5.965, 6.889, 9.861], [2.984, 1.725, 9.86], [4.476, 4.307, 9.869], [8.952, 6.888, 9.861], [5.969, 1.724, 9.866], [7.459, 4.305, 9.866], [11.934, 6.891, 9.87], [8.949, 1.724, 9.866], [10.442, 4.306, 9.87], [0.0, 0.0, 8.37], [1.492, 2.584, 8.37], [2.983, 5.167, 8.37], [2.983, 0.0, 8.37], [4.475, 2.584, 8.37], [5.967, 5.167, 8.37], [5.967, 0.0, 8.37], [7.458, 2.584, 8.37], [8.95, 5.167, 8.37], [4.474, 6.029, 6.822], [1.49, 0.862, 6.822], [2.982, 3.446, 6.822], [7.457, 6.029, 6.822], [4.474, 0.862, 6.822], [5.965, 3.446, 6.822], [10.44, 6.029, 6.822], [7.457, 0.862, 6.822], [8.949, 3.446, 6.822], [5.965, 6.891, 6.821], [2.982, 1.723, 6.821], [4.474, 4.307, 6.821], [8.949, 6.891, 6.821], [5.965, 1.723, 6.821], [7.457, 4.307, 6.821], [11.932, 6.891, 6.821], [8.949, 1.723, 6.821], [10.441, 4.307, 6.821], [8.948, 0.001, 5.5], [10.44, 2.584, 5.5], [11.932, 5.168, 5.5], [2.981, 0.001, 5.5], [4.473, 2.584, 5.5], [5.965, 5.168, 5.5], [5.965, 0.001, 5.5], [7.456, 2.584, 5.5], [8.948, 5.168, 5.5], [17.09, 11.164, 15.376], [13.864, 10.018, 15.376], [19.69, 8.949, 15.385], [16.474, 7.813, 15.089], [17.742, 14.408, 15.376], [23.54, 13.348, 15.388], [20.337, 12.2, 15.386], [19.039, 10.766, 18.648], [15.845, 9.657, 18.614], [12.644, 8.553, 18.652], [18.395, 7.441, 18.611], [19.676, 14.09, 18.616], [16.48, 12.981, 18.635], [22.234, 11.872, 18.652], [20.945, 10.409, 21.63], [17.748, 9.302, 21.63], [14.552, 8.194, 21.63], [11.355, 7.087, 21.63], [21.584, 13.731, 21.63], [18.387, 12.624, 21.63], [15.191, 11.516, 21.63], [17.109, 11.147, 24.49], [13.912, 10.04, 24.49], [19.666, 8.933, 24.49], [16.469, 7.826, 24.49], [17.748, 14.469, 24.49], [23.502, 13.362, 24.49], [20.305, 12.255, 24.49]]}, "structure_relaxed_by_DFT": {"cell_angstrom": [[8.95, 0.0, 0.0], [4.475, 7.751, 0.0], [0.0, 0.0, 29.99]], "elements": ["B", "B", "B", "B", "B", "B", "B", "B", "B", "B", "B", "B", "B", "B", "B", "B", "B", "B", "V", "V", "V", "V", "V", "V", "V", "V", "V", "B", "B", "B", "B", "B", "B", "B", "B", "B", "B", "B", "B", "B", "B", "B", "B", "B", "B", "V", "V", "V", "V", "V", "V", "V", "V", "V", "B", "B", "B", "B", "B", "B", "B", "B", "B", "B", "B", "B", "B", "B", "B", "B", "B", "B", "V", "V", "V", "V", "V", "V", "V", "V", "V", "Pb", "Pb", "Pb", "Pb", "Pb", "Pb", "Pb", "Pb", "Pb", "Pb", "Pb", "Pb", "Pb", "Pb", "Pb", "Pb", "Pb", "Pb", "Pb", "Pb", "Pb", "Pb", "Pb", "Pb", "Pb", "Pb", "Pb", "Pb"], "positions_angstrom": [[4.478, 6.034, 12.88], [1.501, 0.859, 12.846], [2.986, 3.442, 12.881], [7.457, 6.038, 12.848], [4.469, 0.856, 12.845], [5.963, 3.447, 12.877], [10.438, 6.029, 12.883], [7.46, 0.858, 12.882], [8.955, 3.448, 12.881], [5.974, 6.897, 12.846], [2.986, 1.715, 12.844], [4.479, 4.303, 12.88], [8.943, 6.894, 12.848], [5.966, 1.719, 12.888], [7.455, 4.311, 12.885], [11.936, 6.895, 12.876], [8.957, 1.724, 12.885], [10.439, 4.306, 12.877], [4.477, 7.752, 11.362], [1.492, 2.585, 11.363], [2.984, 5.168, 11.382], [7.459, 7.752, 11.306], [4.476, 2.582, 11.363], [5.967, 5.167, 11.364], [10.444, 7.751, 11.365], [7.459, 2.584, 11.384], [8.949, 5.169, 11.365], [4.473, 6.028, 9.865], [1.49, 0.864, 9.858], [2.984, 3.447, 9.866], [7.458, 6.026, 9.859], [4.478, 0.862, 9.858], [5.967, 3.445, 9.869], [10.444, 6.027, 9.866], [7.459, 0.862, 9.869], [8.95, 3.446, 9.869], [5.964, 6.89, 9.858], [2.985, 1.725, 9.857], [4.476, 4.307, 9.869], [8.952, 6.888, 9.858], [5.969, 1.723, 9.866], [7.458, 4.304, 9.866], [11.934, 6.89, 9.869], [8.949, 1.725, 9.866], [10.442, 4.306, 9.869], [0.0, 0.0, 8.37], [1.492, 2.584, 8.37], [2.983, 5.167, 8.37], [2.983, 0.0, 8.37], [4.475, 2.584, 8.37], [5.967, 5.167, 8.37], [5.967, 0.0, 8.37], [7.458, 2.584, 8.37], [8.95, 5.167, 8.37], [4.474, 6.029, 6.822], [1.49, 0.862, 6.822], [2.982, 3.446, 6.822], [7.457, 6.029, 6.822], [4.474, 0.862, 6.822], [5.965, 3.446, 6.822], [10.44, 6.029, 6.822], [7.457, 0.862, 6.822], [8.949, 3.446, 6.822], [5.965, 6.891, 6.821], [2.982, 1.723, 6.821], [4.474, 4.307, 6.821], [8.949, 6.891, 6.821], [5.965, 1.723, 6.821], [7.457, 4.307, 6.821], [11.932, 6.891, 6.821], [8.949, 1.723, 6.821], [10.441, 4.307, 6.821], [8.948, 0.001, 5.5], [10.44, 2.584, 5.5], [11.932, 5.168, 5.5], [2.981, 0.001, 5.5], [4.473, 2.584, 5.5], [5.965, 5.168, 5.5], [5.965, 0.001, 5.5], [7.456, 2.584, 5.5], [8.948, 5.168, 5.5], [16.984, 11.161, 15.486], [13.782, 9.976, 15.498], [19.652, 8.994, 15.519], [16.447, 7.801, 15.082], [17.725, 14.321, 15.478], [23.557, 13.392, 15.493], [20.349, 12.166, 15.505], [19.031, 10.733, 18.67], [15.825, 9.631, 18.594], [12.638, 8.54, 18.658], [18.368, 7.439, 18.594], [19.676, 14.08, 18.595], [16.467, 12.964, 18.636], [22.204, 11.852, 18.634], [20.947, 10.41, 21.571], [17.75, 9.302, 21.571], [14.554, 8.195, 21.571], [11.357, 7.088, 21.571], [21.586, 13.732, 21.571], [18.39, 12.624, 21.571], [15.193, 11.517, 21.571], [17.111, 11.148, 24.431], [13.914, 10.041, 24.431], [19.668, 8.933, 24.431], [16.472, 7.826, 24.431], [17.75, 14.47, 24.431], [23.504, 13.363, 24.431], [20.308, 12.255, 24.431]]}, "work_of_adhesion_is_capped": "The calculated work to part is larger than the metal's own work of cohesion, so the work of adhesion is the latter. The work to part is the interface's, and a margin of under about 0.1 J/m² doesn't settle which would break first.", "run_times": ["search of a film's placings with PET-MAD (109 atoms): 48 s on 16 vCPUs (AMD EPYC).", "r²SCAN+rVV10 relaxation of a slab, 5 runs (28 to 109 atoms): 28 to 309 s each on 16 vCPUs (AMD EPYC)."]}